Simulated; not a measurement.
{"formula": "La3Te4", "space_group": "I-43d", "property": "relaxed structure and ground state", "method": {"name": "rVV10", "program": "VASP 6.6.1", "in_general": "The crystal is relaxed with density functional theory in VASP, a plane-wave PAW code, using rVV10, a nonlocal van der Waals functional, with spin. DFT starts from a learned potential's guess (PET-MAD or PET-OMat) where that lies near the starting structure, and from the starting structure too where the guess goes far. A few collinear magnetic orders are tried wherever a moment survives, and the relaxation keeps the starting symmetry unless such an order lowers it. All this is at 0 K, for perfectly ordered crystals, without zero-point energy, spin–orbit coupling or a Hubbard U. VASP gives the energies, forces and stresses, and our own optimiser moves the atoms and the cell, with the stress corrected for the finite cutoff."}, "values": {"volume_Å3_per_atom": 33.54, "density_g_per_cm3": 6.56, "formation_energy_eV_per_atom": -1.568, "band_gap_eV": 0.0, "magnetic_order": "none"}, "structure": {"cell": {"a": 9.793}, "sites": [["La", "12a", 0.375, 0, 0.25], ["Te", "16c", 0.0747, 0.0747, 0.0747]], "relaxed_in": "rVV10", "starting_structure": "a measured one from the Crystallography Open Database", "before_relaxation": {"space_group": "I-43d", "cell": {"a": 9.619}, "sites": [["La", "12a", 0.375, 0, 0.25], ["Te", "16c", 0.083, 0.083, 0.083]]}}, "measured": ["Measured at an unlisted temperature: a = 9.619 Å (Inorganic Materials (USSR) 1, 943, 1965; COD 1537887). The relaxed volume is 5.5% larger. In the measured cell, the relaxed fractional coordinates put every atom within 0.14 Å of its measured place."], "notes_on_the_results": {"notes": ["Relaxed La₃Te₄: space group I-43d, 14 atoms in the primitive cell, 33.54 Å³ per atom, 6.56 g/cm³", "Neighbours: La has 8 Te (4 at 3.30 and 4 at 3.48 Å). Te has 6 La (3 at 3.30 and 3 at 3.48 Å).", "DFT ends in this structure both from the starting structure and from a learned potential's guess.", "Formation energy: −1.568 eV per atom, from double hcp La (space group P6_3/mmc) and trigonal Te (space group P3_121).", "Magnetism: no moments. No lower state came from starting with parallel spins.", "Band gap (rVV10): none, so it is a metal. The density of states at the Fermi level, averaged over about 0.1 eV, is 1.05 per eV per atom."]}, "run_times": {"this_calculation": ["VASP, rVV10 single point, 5 runs (14 atoms): from 75 s (3×3×3 k-mesh, spin-polarised, light settings) to 2.4 min (4×4×4 k-mesh, spin-polarised, light settings) on 16 vCPUs, summing to 8.7 min.", "The learned potential PET-OMat, finite-difference Hessian to precondition DFT's relaxation, 2 runs (14 atoms): 7 to 9 s each on 4 vCPUs (Intel Xeon).", "VASP, rVV10 relaxation, 2 runs (14 atoms): 3.6 min (4×4×4 k-mesh, 2 steps) and 5.2 min (3×3×3 k-mesh, 6 steps) on 16 vCPUs.", "VASP, rVV10 single point with band energies (14 atoms, 5×5×5 k-mesh, bands at 32 k-points): 7.9 min on 16 vCPUs (AMD EPYC).", "Together these used 6.8 vCPU-hours."]}}